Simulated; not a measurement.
{"formula": "HfCuBi", "space_group": "Pmma", "property": "relaxed structure and formation energy", "method": {"name": "r²SCAN+rVV10", "program": "our DFT code", "known_error": "On layered crystals in our tests, it missed measured formation enthalpies by 0.08 eV per atom and volumes by 1.9% on average. Its competing phases and elements may have used any of our builds. Put on one zero, their energies agreed within 0.13 meV per atom in nine of ten, but about one magnetic run in fifty ended in another state."}, "notes": ["A learned potential took the relaxation's first steps, and DFT finished it. No distortion of lower symmetry was looked for, except any that an order of spins or orbitals brings, so the crystal may be unstable against one.", "The hull is built from a list of measured and predicted phases of these elements, in the same method. Most of those were relaxed by a learned potential and then loosely by DFT, which in a few left the potential's cell as it was.", "In our tests the cohesive energies of 22 transition metals missed by 0.4 eV per atom on average, and a compound carries its elements' errors in proportion.", "Without spin–orbit coupling, which lowers free atoms of Tl, Pb, Bi and Po, the cohesive energy is too high.", "The states at the Fermi level are averaged over about 0.1 eV.", "The formation energy is relative to hcp Hf, fcc Cu and rhombohedral Bi.", "Our list of phases has no other structure of this formula, so none was compared."], "caution": "Some of these results are doubtful; see the notes after them.", "structure": {"cell": {"a": 4.172, "b": 3.222, "c": 10.003}, "sites": [["Hf", "2e", 0.25, 0, 0.1545], ["Cu", "2f", 0.25, 0.5, 0.9367], ["Bi", "2f", 0.25, 0.5, 0.6651]], "relaxed_in": "r²SCAN+rVV10", "before_relaxation": {"source": "a calculated one from the Alexandria database", "space_group": "Pmma", "cell": {"a": 4.186, "b": 3.288, "c": 10.18}, "sites": [["Hf", "2e", 0.25, 0, 0.1537], ["Cu", "2f", 0.25, 0.5, 0.9371], ["Bi", "2f", 0.25, 0.5, 0.6671]]}}, "values": {"formation_energy_eV_per_atom": -0.175, "energy_above_hull_meV_per_atom": 41, "cohesive_energy_eV_per_atom": 4.63, "band_gap_eV": 0.0, "states_at_fermi_level_per_eV_per_atom": 0.51, "unenhanced_sommerfeld_coefficient_mJ_per_K2_per_mol_of_atoms": 1.2, "density_g_per_cm3": 11.14, "volume_Å3_per_atom": 22.41, "magnetic_order": "antiferromagnetic", "kind_of_order_is_decided_in_this_method": true, "net_moment_μB_per_formula_unit": 0.0, "formation_energy_with_spin_orbit_eV_per_atom": -0.159, "band_gap_with_spin_orbit_eV": 0.0, "states_at_fermi_level_with_spin_orbit_per_eV_per_atom": null, "dimensions_of_bonding": 2, "is_polar": false, "nearest_neighbours_Å": {"Cu–Cu": 2.44, "Hf–Cu": 2.71, "Cu–Bi": 2.72}, "neighbours": {"Hf": "6 Cu (2 at 2.71 and 4 at 2.79 Å), 4 Bi at 3.19 Å and 2 Hf at 3.22 Å", "Cu": "2 Cu at 2.44 Å (117° apart), 6 Hf (2 at 2.71 and 4 at 2.79 Å) and 1 Bi at 2.72 Å", "Bi": "1 Cu at 2.72 Å, 4 Hf at 3.19 Å and 2 Bi at 3.22 Å"}, "lowest_mixture_of_other_formulas": [{"formula": "Hf2Cu7", "space_group": "C2/m", "share_of_atoms": 0.429, "formation_energy_eV_per_atom": -0.173, "structure_is_by_analogy": true}, {"formula": "Hf8Bi9", "space_group": "P4/nmm", "share_of_atoms": 0.347, "formation_energy_eV_per_atom": -0.273, "structure_is_by_analogy": true}, {"formula": "HfBi2", "space_group": "I4/mcm", "share_of_atoms": 0.225, "formation_energy_eV_per_atom": -0.211, "structure_is_from": "Alexandria"}], "energy_above_that_mixture_meV_per_atom": 41}, "notes_on_the_results": {"notes": ["The values with spin–orbit coupling rest on a further run, with no atom moved and the spins started along c. All the others leave it out. In our tests on six compounds, our DFT code and VASP differed by 0.01 eV per atom on average in the coupling's effect on the formation energy. Its states at the Fermi level have no value with spin–orbit coupling, since the further runs, on their own k-points, don't agree well enough with the ground state.", "In a separate calculation of its elastic constants at 0 K, a strain lowered the structure's energy, so it came out mechanically unstable. These values are for it undistorted.", "The strongest bonds, judged by their lengths, form layers, and the shortest contact between those is Bi–Bi at 3.91 Å.", "DFT often gives a metal weak moments that the real one lacks, so this one's may not be real."]}, "run_times": {"relaxation_and_ground_state": ["The learned potential PET-MAD, first guess at the structure, which DFT may not use (6 atoms): 17 s on 4 vCPUs (AMD EPYC).", "Our DFT code, r²SCAN+rVV10 single point, 7 runs (6 atoms): from 11 s (252 k-points, light settings) to 22 s (252 k-points, spin-polarised, light settings) on 4 vCPUs (AMD EPYC), summing to 2.0 min.", "Our DFT code, r²SCAN+rVV10 single point, 10 runs (spin-polarised, light settings): from 11 s (12 atoms, 120 k-points) to 36 s (24 atoms, 60 k-points) on 16 vCPUs (AMD EPYC), summing to 3.1 min.", "Our DFT code, r²SCAN+rVV10 relaxation, 4 runs (spin-polarised): from 26 s (6 atoms, 288 k-points, 8 steps) to 45 s (12 atoms, 352 k-points, 4 steps) on 16 vCPUs (AMD EPYC), summing to 2.5 min.", "Our DFT code, r²SCAN+rVV10 single point with band energies (12 atoms, 352 k-points, bands at 253 k-points, spin-polarised): 56 s on 16 vCPUs (AMD EPYC).", "Our DFT code, r²SCAN+rVV10 single point with density of states (12 atoms, 108 k-points, 864-point k-mesh for the density of states, spin-polarised): 34 s on 16 vCPUs (AMD EPYC).", "Our DFT code, r²SCAN+rVV10+SOC single point with density of states (12 atoms, 108 k-points, 864-point k-mesh for the density of states): 3.7 min on 16 vCPUs (AMD EPYC).", "Together these used 3.0 vCPU-hours."]}}